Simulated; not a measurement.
{"material": "amorphous Sn₀.₆Sc₀.₄O₁.₈ on 4H-SiC", "family": "amorphous insulators on GaN and silicon carbide", "design": {"channel": "4H-SiC", "host": "Sn", "guest": "Sc", "share": 0.4, "nitrogen": 0}, "what": "one cell of amorphous Sn₀.₆Sc₀.₄O₁.₈", "formula": "Sc16Sn24O72", "method": "Quenched from the melt with the learned potential PET-MAD, which also gave the vibrations, and relaxed with its cell in r²SCAN (our DFT code). The gap with vibrations is from one snapshot, so its difference from the gap at rest is noisy. A gap is at Γ. It passes over one filled level for every 20 anions, and up to as many empty ones that are spread over fewer than ten atoms. The optical permittivity is from r²SCAN in VASP.", "check_against_measurements": {"summary": "Barriers for holes were compared with 18 photoemission values from three groups, mostly of simple oxides on GaN. A change of insulator within one group's values was 0.63 eV off, against 1.03 eV for predicting no change, but among the metal oxides alone it was hardly better than predicting no change. Barriers for electrons failed the same check (1.6 eV off, no better than no change), and oxynitrides, the interface's own dipole and the other properties are unchecked.", "properties": {"barrier for holes": {"bar": "missed, with an error in a change of 0.63 eV, where 0.5 was allowed and predicting no change gives 1.03", "least_change_taken_as_resolved": "0.65 eV"}}, "failed": {"barrier for electrons": "an error in a change of 1.63 eV, against a bar of 0.50 and 1.60 for predicting no change"}}, "known_limit": "Against 12 measured cases on GaN and SiC, ten of this method's conduction edges were within about 0.8 eV, as often high as low. MgO's was about 3 eV too low, and that of an oxide of Al and Ti 1.5 eV too high. So a change in the barrier for electrons between insulators was no better than predicting none.", "caveats": ["By our own rule, a cell is partly crystallised if its cations' strongest Bragg peak is over half a perfect crystal's. Glassy ones have 0.15 to 0.4 of it, and some lie between.", "The hybrid's gaps of these glasses can miss those of real films by about 2 eV either way. Silica's is 9.9 eV against a measured 8.9 (Afanas'ev and Stesmans, 2000), and MgO's barriers on GaN are 2.3 eV for holes and 0.1 for electrons, against a measured 1.2 and 2.8 (Supardan and colleagues, 2019)."], "quench_ps": 13.8, "partly_crystallised": false, "density_g_cm3": 5.065, "optical_permittivity_zz": 3.89, "gap_ev": {"r2scan": 2.381, "hse06": 3.403, "dielectric_dependent_pbe0": 4.208, "dielectric_dependent_pbe0_with_vibrations": 3.911}, "cations": {"Sc": {"anions_around": 5.812, "median_bond_angstrom": 2.102}, "Sn": {"anions_around": 5.458, "median_bond_angstrom": 2.045}}, "largest_force_left_ev_angstrom": 0.068, "structure_from_learned_potential": {"lattice_angstrom": [[11.572, 0.0, 0.0], [0.0, 11.572, 0.0], [0.0, 0.0, 11.572]], "sites_fractional": [["O", 0.4893, 0.3921, 0.4062], ["O", 0.2176, 0.5592, 0.5815], ["O", 0.5171, 0.2844, 0.6418], ["O", 0.4059, 0.6565, 0.3176], ["Sn", 0.6271, 0.6394, 0.1553], ["Sn", 0.9153, 0.5159, 0.1254], ["Sc", 0.4197, 0.0583, 0.0608], ["Sn", 0.9072, 0.4914, 0.631], ["O", 0.2611, 0.1449, 0.0894], ["O", 0.5241, 0.485, 0.1916], ["O", 0.5539, 0.0019, 0.9515], ["Sn", 0.6973, 0.9083, 0.492], ["O", 0.0704, 0.7558, 0.7017], ["O", 0.8872, 0.5108, 0.2942], ["O", 0.3056, 0.4008, 0.2161], ["Sn", 0.1339, 0.0566, 0.1849], ["Sc", 0.3546, 0.9336, 0.5803], ["O", 0.4871, 0.6549, 0.0524], ["O", 0.1756, 0.7858, 0.4022], ["Sc", 0.8682, 0.2301, 0.1658], ["O", 0.7847, 0.4972, 0.5052], ["Sc", 0.3164, 0.8238, 0.3025], ["O", 0.0915, 0.4711, 0.1405], ["Sn", 0.0114, 0.6629, 0.831], ["O", 0.7474, 0.9272, 0.6569], ["O", 0.7203, 0.2643, 0.4729], ["Sn", 0.1242, 0.711, 0.5466], ["O", 0.7323, 0.2332, 0.9952], ["O", 0.3635, 0.8948, 0.9593], ["O", 0.9273, 0.1508, 0.8681], ["O", 0.0771, 0.4939, 0.7907], ["O", 0.4936, 0.271, 0.087], ["O", 0.9047, 0.88, 0.0766], ["Sc", 0.0965, 0.2781, 0.4374], ["O", 0.4338, 0.6906, 0.8115], ["O", 0.665, 0.6078, 0.3299], ["O", 0.0005, 0.9842, 0.2792], ["O", 0.035, 0.1238, 0.4956], ["O", 0.1726, 0.2458, 0.7375], ["Sn", 0.1847, 0.4062, 0.6726], ["Sn", 0.7837, 0.8154, 0.9706], ["Sn", 0.8411, 0.6452, 0.4091], ["O", 0.0327, 0.1805, 0.1137], ["Sn", 0.0899, 0.95, 0.4293], ["O", 0.8309, 0.9945, 0.4154], ["O", 0.7671, 0.7525, 0.5236], ["O", 0.6534, 0.767, 0.8711], ["O", 0.9894, 0.8427, 0.5164], ["Sn", 0.4484, 0.5437, 0.9067], ["O", 0.7832, 0.9873, 0.9225], ["Sn", 0.3633, 0.6252, 0.6609], ["Sc", 0.8662, 0.3001, 0.8912], ["Sn", 0.4875, 0.1248, 0.7437], ["O", 0.8008, 0.0694, 0.1697], ["O", 0.4717, 0.9442, 0.7259], ["O", 0.0322, 0.3802, 0.5758], ["O", 0.8168, 0.3832, 0.7387], ["Sn", 0.4573, 0.3209, 0.2434], ["Sc", 0.3563, 0.5738, 0.1647], ["O", 0.392, 0.1536, 0.8806], ["Sn", 0.1696, 0.3097, 0.1426], ["Sn", 0.5187, 0.0038, 0.32], ["O", 0.3793, 0.1115, 0.6054], ["Sc", 0.0916, 0.0809, 0.6847], ["O", 0.9035, 0.3614, 0.0494], ["O", 0.1235, 0.9386, 0.0517], ["O", 0.1677, 0.6883, 0.9139], ["Sn", 0.6844, 0.0739, 0.0394], ["O", 0.1714, 0.3325, 0.9701], ["O", 0.1416, 0.0427, 0.8465], ["O", 0.3384, 0.4833, 0.7615], ["Sn", 0.8391, 0.908, 0.2388], ["Sc", 0.7744, 0.386, 0.3612], ["O", 0.1602, 0.2233, 0.2926], ["O", 0.9848, 0.6071, 0.509], ["Sc", 0.9895, 0.986, 0.9179], ["O", 0.9757, 0.5895, 0.9841], ["O", 0.8843, 0.7494, 0.2836], ["O", 0.2544, 0.3221, 0.5211], ["Sn", 0.5053, 0.8494, 0.8677], ["Sc", 0.6357, 0.3721, 0.0595], ["Sn", 0.5156, 0.5657, 0.4083], ["Sc", 0.8937, 0.8177, 0.6608], ["Sc", 0.2249, 0.1843, 0.8952], ["Sc", 0.6978, 0.2862, 0.6464], ["O", 0.7435, 0.5383, 0.0818], ["O", 0.9593, 0.977, 0.7288], ["O", 0.578, 0.4415, 0.9116], ["O", 0.7204, 0.3244, 0.2144], ["Sc", 0.1444, 0.5036, 0.9669], ["O", 0.6959, 0.7924, 0.1188], ["O", 0.6603, 0.8873, 0.3184], ["Sn", 0.8578, 0.1529, 0.4663], ["O", 0.311, 0.5223, 0.0048], ["O", 0.2203, 0.9859, 0.3162], ["O", 0.2614, 0.7261, 0.1578], ["O", 0.8752, 0.6311, 0.7257], ["Sc", 0.8025, 0.0572, 0.7539], ["O", 0.4206, 0.8955, 0.4265], ["O", 0.6545, 0.1571, 0.7633], ["O", 0.4359, 0.1798, 0.3497], ["O", 0.2942, 0.7715, 0.6125], ["Sn", 0.4136, 0.2531, 0.5089], ["O", 0.4045, 0.9408, 0.1966], ["O", 0.5901, 0.0423, 0.4789], ["Sn", 0.2279, 0.8095, 0.0151], ["O", 0.567, 0.0812, 0.1677], ["O", 0.9193, 0.8092, 0.8621], ["O", 0.842, 0.175, 0.6339], ["O", 0.917, 0.2684, 0.3447], ["O", 0.5054, 0.5978, 0.5718], ["O", 0.1862, 0.9807, 0.5761]]}, "structure_after_r2scan": {"lattice_angstrom": [[11.964, -0.095, -0.085], [-0.095, 11.335, -0.186], [-0.085, -0.186, 11.416]], "sites_fractional": [["O", 0.4432, 0.3927, 0.4224], ["O", 0.2174, 0.5501, 0.5846], ["O", 0.5208, 0.2791, 0.6401], ["O", 0.4029, 0.6562, 0.3325], ["Sn", 0.666, 0.7333, 0.2117], ["Sn", 0.8839, 0.5186, 0.1005], ["Sc", 0.4297, 0.067, 0.074], ["Sn", 0.8971, 0.4735, 0.6185], ["O", 0.2644, 0.1348, 0.0918], ["O", 0.5062, 0.4614, 0.221], ["O", 0.5574, 0.0087, 0.9551], ["Sn", 0.7008, 0.9049, 0.4953], ["O", 0.065, 0.7505, 0.7078], ["O", 0.9039, 0.5427, 0.2762], ["O", 0.2641, 0.4032, 0.2134], ["Sn", 0.1433, 0.045, 0.1817], ["Sc", 0.3509, 0.9312, 0.5984], ["O", 0.5326, 0.6912, 0.1146], ["O", 0.176, 0.7768, 0.4105], ["Sc", 0.8848, 0.2422, 0.0471], ["O", 0.7977, 0.4943, 0.48], ["Sc", 0.3174, 0.8184, 0.3116], ["O", 0.9896, 0.3706, 0.1322], ["Sn", 0.021, 0.6498, 0.841], ["O", 0.7522, 0.9231, 0.6629], ["O", 0.7306, 0.2578, 0.4216], ["Sn", 0.1262, 0.7029, 0.5555], ["O", 0.6953, 0.2272, 0.0106], ["O", 0.3774, 0.8907, 0.9555], ["O", 0.8732, 0.2003, 0.8743], ["O", 0.1115, 0.4937, 0.8073], ["O", 0.4696, 0.2529, 0.1133], ["O", 0.9277, 0.8763, 0.0729], ["Sc", 0.0951, 0.2683, 0.4402], ["O", 0.4516, 0.6749, 0.8047], ["O", 0.6684, 0.6069, 0.336], ["O", 0.0118, 0.9893, 0.2852], ["O", 0.0345, 0.113, 0.5002], ["O", 0.1742, 0.2391, 0.7476], ["Sn", 0.181, 0.3984, 0.6779], ["Sn", 0.7944, 0.8047, 0.9761], ["Sn", 0.853, 0.6511, 0.4075], ["O", 0.0407, 0.1414, 0.0667], ["Sn", 0.0989, 0.9448, 0.4352], ["O", 0.8122, 0.9924, 0.3886], ["O", 0.7814, 0.7521, 0.5294], ["O", 0.6575, 0.7641, 0.882], ["O", 0.9906, 0.8451, 0.5177], ["Sn", 0.4601, 0.5144, 0.8738], ["O", 0.7927, 0.9839, 0.9282], ["Sn", 0.3696, 0.6173, 0.6462], ["Sc", 0.7469, 0.3223, 0.8531], ["Sn", 0.4952, 0.1234, 0.758], ["O", 0.8257, 0.1008, 0.1593], ["O", 0.4825, 0.9404, 0.73], ["O", 0.0307, 0.3704, 0.589], ["O", 0.7731, 0.3719, 0.6852], ["Sn", 0.4022, 0.3183, 0.257], ["Sc", 0.4032, 0.6, 0.1598], ["O", 0.3961, 0.1596, 0.8886], ["Sn", 0.1395, 0.2978, 0.1394], ["Sn", 0.5103, 0.0063, 0.3355], ["O", 0.3769, 0.1103, 0.6275], ["Sc", 0.0947, 0.0784, 0.6928], ["O", 0.8382, 0.4125, 0.9655], ["O", 0.1344, 0.9181, 0.0534], ["O", 0.1855, 0.6873, 0.9046], ["Sn", 0.6885, 0.057, 0.0589], ["O", 0.1846, 0.3395, 0.9798], ["O", 0.143, 0.0379, 0.8546], ["O", 0.3558, 0.4626, 0.74], ["Sn", 0.8635, 0.9366, 0.222], ["Sc", 0.8115, 0.3887, 0.3333], ["O", 0.1476, 0.2047, 0.2844], ["O", 0.987, 0.6033, 0.5109], ["Sc", 0.9998, 0.9763, 0.9336], ["O", 0.0169, 0.5852, 0.0087], ["O", 0.8258, 0.7752, 0.2864], ["O", 0.2433, 0.308, 0.5301], ["Sn", 0.518, 0.8468, 0.8716], ["Sc", 0.6082, 0.3586, 0.0882], ["Sn", 0.5196, 0.5532, 0.3949], ["Sc", 0.9001, 0.8216, 0.667], ["Sc", 0.2322, 0.1795, 0.9068], ["Sc", 0.6824, 0.247, 0.5895], ["O", 0.7755, 0.6563, 0.0771], ["O", 0.9578, 0.9879, 0.7476], ["O", 0.5865, 0.4225, 0.9203], ["O", 0.7529, 0.3962, 0.1724], ["Sc", 0.1771, 0.5139, 0.9705], ["O", 0.7109, 0.8842, 0.1234], ["O", 0.612, 0.8535, 0.3447], ["Sn", 0.8674, 0.149, 0.444], ["O", 0.3508, 0.5301, 0.9979], ["O", 0.2198, 0.974, 0.3176], ["O", 0.2756, 0.7197, 0.1542], ["O", 0.8891, 0.5955, 0.7421], ["Sc", 0.8048, 0.0657, 0.765], ["O", 0.4074, 0.9089, 0.4412], ["O", 0.657, 0.1658, 0.7636], ["O", 0.4153, 0.1714, 0.3626], ["O", 0.2918, 0.7652, 0.6271], ["Sn", 0.3991, 0.2496, 0.5245], ["O", 0.4029, 0.9429, 0.2038], ["O", 0.6018, 0.0493, 0.4881], ["Sn", 0.2487, 0.8063, 0.0125], ["O", 0.5777, 0.0786, 0.1911], ["O", 0.9224, 0.795, 0.8626], ["O", 0.8231, 0.1487, 0.6075], ["O", 0.9427, 0.2836, 0.3673], ["O", 0.5093, 0.5994, 0.5623], ["O", 0.1886, 0.9779, 0.586]]}, "run_times": ["r²SCAN and HSE06 on the channel's crystal in our DFT code (8 atoms): 8 s on 16 vCPUs (Intel Xeon).", "melt, quench and vibrations of the glass with PET-MAD, 6 runs (112 atoms): 2,767 to 2,899 s each on 4 vCPUs (AMD EPYC).", "r²SCAN relaxation of the glass in our DFT code, 6 runs (112 atoms): 122 to 1,559 s each on 16 vCPUs (AMD EPYC, Intel Xeon).", "levels of the glass in our DFT code, once with HSE06 and twice with dielectric-dependent PBE0, 6 runs (112 atoms): 342 to 696 s each on 16 vCPUs (AMD EPYC, Intel Xeon).", "melt and quench of the insulator on the channel with PET-MAD, 10 runs (278 atoms): 900 to 1,630 s each on 16 vCPUs (AMD EPYC, Intel Xeon).", "r²SCAN relaxation of the stack in our DFT code, 10 runs (374 atoms): 197 to 1,348 s each on 16 vCPUs (Intel Xeon)."]}